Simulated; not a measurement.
{"formula": "C12H8N4O9", "space_group": "P-1", "property": "effective masses", "method": {"name": "r²SCAN+rVV10 without spin–orbit coupling or phonons, as the bare bands' conductivity masses, averaged over each edge's carriers at 300 K", "program": "The DFT code and BoltzTraP2 26.3.1"}, "notes": ["A carrier's mass is the harmonic mean over directions.", "The distance to the next band is the least at one k-point, among the states within 0.1 eV of the edge.", "A density-of-states mass gives the effective density of states at 300 K, and can lie under the conductivity mass where a band isn't parabolic.", "Values are capped at 50 mₑ. A heavier mass is only rough, and the interpolation's noise can make it far too light.", "Coordinates of k are in the reciprocal axes of the conventional cell.", "The remaining notes are on the crystal's structure and ground state.", "In a crystal of molecules, the gap in r²SCAN+rVV10 was typically 35 to 45% narrower than by G₀W₀ in our tests."], "caution": "Some of these results are doubtful; see the notes after them.", "structure": {"cell": {"a": 7.971, "b": 7.584, "c": 11.621, "alpha": 91.21, "beta": 93.22, "gamma": 112.35}, "sites": [["C", "2i", 0.0334, 0.2633, 0.0218], ["C", "2i", 0.1029, 0.2062, 0.9275], ["C", "2i", 0.1345, 0.3071, 0.1263], ["C", "2i", 0.1503, 0.788, 0.4576], ["C", "2i", 0.2095, 0.9811, 0.487], ["C", "2i", 0.2193, 0.6761, 0.5209], ["C", "2i", 0.2763, 0.2026, 0.9348], ["C", "2i", 0.312, 0.2973, 0.1441], ["C", "2i", 0.3389, 0.0585, 0.5793], ["C", "2i", 0.3728, 0.2428, 0.0397], ["C", "2i", 0.4018, 0.2648, 0.6135], ["C", "2i", 0.4073, 0.9418, 0.6391], ["H", "2i", 0.0995, 0.7283, 0.9865], ["H", "2i", 0.0517, 0.7239, 0.3859], ["H", "2i", 0.1595, 1.0734, 0.438], ["H", "2i", 0.1826, 0.5255, 0.5028], ["H", "2i", 0.3327, 0.1643, 0.8604], ["H", "2i", 0.3964, 0.6714, 0.6549], ["H", "2i", 0.4283, 0.5375, 0.2874], ["H", "2i", 0.5101, -0.0087, 0.71], ["O", "2i", 0.0531, 0.5547, 0.803], ["O", "2i", 0.0636, 0.0969, 0.7388], ["O", "2i", 0.1015, 0.3457, 0.3201], ["O", "2i", 0.1638, 0.8669, 0.1843], ["O", "2i", 0.3293, 0.3666, 0.5725], ["O", "2i", 0.3521, 0.6919, 0.0356], ["O", "2i", 0.406, 0.8518, 0.8802], ["O", "2i", 0.4119, 0.3448, 0.2366], ["O", "2i", 0.5407, 0.3219, 0.6907], ["N", "2i", 0.0064, 0.8575, 0.1793], ["N", "2i", 0.0561, 0.3705, 0.2208], ["N", "2i", 0.3445, 0.7554, 0.6087], ["N", "2i", 0.4489, 0.7666, 0.9578]], "relaxed_in": "r²SCAN+rVV10", "starting_structure": "a measured one from the Crystallography Open Database"}, "values": {"electron_mass_mₑ": 7.2, "electron_masses_by_direction_mₑ": {"at 9° from b": 4.8, "at 10° from the normal to the bc plane": 5.5, "at 2° from the normal to the ab plane": 37}, "electron_density_of_states_mass_mₑ": 7.1, "effective_density_of_conduction_states_at_300_K_per_cm3": 4.8e+20, "conduction_bottom_at": "near k = (0.26, −0.44, 0.35)", "distance_to_the_next_conduction_band_eV": 0.01, "hole_mass_mₑ": "over 50", "hole_masses_by_direction_mₑ": {"at 20° from the normal to the bc plane": 22, "at 16° from [1−10]": "over 50", "at 4° from the normal to the ab plane": "over 50"}, "hole_density_of_states_mass_mₑ": 14, "effective_density_of_valence_states_at_300_K_per_cm3": 1.4e+21, "valence_top_at": "zone-boundary point k = (0, 0.5, −0.5)", "distance_to_the_next_valence_band_eV": 0.06}, "ground_state": {"method": "r²SCAN+rVV10", "program": "dft", "energy_above_hull_meV_per_atom": 484, "magnetic_order": "none"}, "notes_on_the_results": {"notes": ["Holes, whose edge lies at the zone-boundary point k = (0, 0.5, −0.5): 22.0 mₑ at 20° from the normal to the bc plane, 100 at 16° from [1−10] and 340 at 4° from the normal to the ab plane, with a harmonic mean of 52. Their density-of-states mass, with all bands and valleys, is 14.3 mₑ. At the edge's own wavevector, the next band lies 0.14 eV lower. Among the states within 0.1 eV of the edge, that vertical distance falls to about 0.06 eV.", "HSE06 puts the valence top near k = (0, 0.33, −0.5), so the holes' masses may differ from these.", "The remaining notes are on the crystal's structure and ground state.", "The crystal's relaxation moved far from the starting structure.", "Its volume ends 9% smaller and its cell's b ends 6% shorter than in the measured structure from which it began. The calculation leaves out thermal and zero-point expansion."], "on_the_method": {"known_error": "We have no test on crystals of molecules or on bands as narrow as its electrons' and holes', whose masses depend strongly on the functional, and whose real carriers often hop as small polarons."}}, "run_times": {"this_property": ["r²SCAN+rVV10 single point with band energies, 6 runs (66 atoms, 18 k-points): from 6 s (bands at 1 k-point) to 3.0 min (bands at 320 k-points) on 16 vCPUs, summing to 6.7 min.", "BoltzTraP2, band interpolation and Boltzmann transport (66 atoms, 9 bands, 498 irreducible k-points): 4 s on 4 vCPUs (AMD EPYC).", "Together these used 1.8 vCPU-hours."]}}